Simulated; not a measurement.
{"formula": "Sc4CoNi2Au", "space_group": "R-3m", "property": "magnetocrystalline anisotropy and orbital moments", "method": {"name": "r²SCAN with spin–orbit coupling, in the projected form, by second variation, summed by tetrahedra", "program": "dft", "known_error": "On 20 ferromagnetic metals in our tests, given their measured structures and orders, it had the measured easy direction for 16 and the anisotropy constant within a factor of two for 10, but another order can reverse its sign. r²SCAN has no unique form for spins that can tilt. On 60 random magnets with small cells, in the DFT code but with smearing, older PAW data and coarser k-meshes, the spin–orbit part in its multicollinear form, which we trust less, differed from the projected form's by a median of 21%, and had the other sign for 6. In the projected form, second variation came within 10% of self-consistent runs for 56 of the 58 of those that had both."}, "notes": ["With so heavy an element, second variation can be a third off a self-consistent result.", "The anisotropy is for 0 K, and includes the dipolar energy. We haven't tested the orbital moments against measurements.", "An element's sites are numbered as they come in the structure.", "The remaining notes are on the crystal's structure and ground state.", "r²SCAN puts the magnetic metals Cr, Fe and Co too low in energy beside many of their compounds, so one that has been made can seem unstable, most of all where that element is among its competing phases.", "r²SCAN can give a metal moments that are too large, or that the real one lacks, and can choose the wrong order."], "values": {"anisotropy_constant_MJ_per_m3": 0.21, "anisotropy_energy_meV_per_magnetic_atom": 0.18, "easy_axis": "c", "direction_is_clear_of_the_k_point_error": true, "orbital_moments_μB": {"spins along c": {"Sc1": -0.006, "Sc2": -0.005, "Co": 0.048, "Ni": 0.034}, "spins along a": {"Sc1": 0.001, "Sc2": -0.005, "Co": 0.048, "Ni": 0.035}}}, "structure": {"cell": {"a": 4.545, "c": 22.425}, "sites": [["Sc", "6c", 0, 0, 0.1198], ["Sc", "6c", 0, 0, 0.3712], ["Co", "3a", 0, 0, 0], ["Ni", "6c", 0, 0, 0.253], ["Au", "3b", 0, 0, 0.5]], "relaxed_in": "r²SCAN", "starting_structure": "a calculated one from the Alexandria database"}, "ground_state": {"method": "r²SCAN", "program": "dft", "energy_above_hull_meV_per_atom": 31, "magnetic_order": "antiferromagnetic"}, "notes_on_the_results": {"notes": ["In the calculated order, spins are parallel out to 7.87 Å, and opposed in all of the Co–Co pairs at 7.92 Å and in none at 9.09 Å. The real crystal's pattern can be another.", "Spin–orbit coupling is added to the collinear state by second variation. In r²SCAN the spin moments within atomic spheres are Sc1 ±0.09, Sc2 ±0.13, Co ±1.44, Ni ±0.50 μB. The magnetic atoms are taken to be those of Co.", "The easy axis is c. Spins at right angles to it, along a, cost 0.176 meV per magnetic atom more, so K = 0.211 MJ/m³, to within about 0.025 from the k-points and how they are summed.", "In meV per magnetic atom, the energy along a less that along c is made of +0.201 from spin–orbit coupling in second variation with smearing, −0.018 from removing the smearing and −0.006 from the dipolar fields between the atoms (without a sample's shape). Half the change in each element's spin–orbit energy is Sc +0.006, Co −0.012, Ni −0.048, Au +0.237. That splits what two elements cause together equally between them, and would add up to the first part if second order were exact.", "Orbital moments are means over a site's atoms, projected on orthogonalised (Löwdin) atomic orbitals, in second variation, and positive where parallel to the atom's spin.", "The dipolar part is summed over the spin density of the run without spin–orbit coupling. It leaves out each atom's field on itself, taking an atom to be all the points that lie nearest to it. With touching spheres as the atoms, it would be −0.007 meV per magnetic atom, in place of −0.006.", "In its projected form, r²SCAN sees the spin density only along the direction that is being tested, so a tilt of the spins away from that direction has no exchange field.", "The finest k-mesh has 1,024 points. The directions' energies are summed on it by tetrahedra, which have no smearing but converge more slowly with the k-mesh. The density, the spin and orbital moments and the elements' shares have a Gaussian smearing of 0.1 eV. The PAW data and the cutoff, of 561 eV, are the defaults of the DFT code."]}, "run_times": {"this_property": ["r²SCAN single point (16 atoms, 128 k-points, spin-polarised): 49 s on 4 vCPUs (Intel Xeon).", "NumPy and SciPy, dipolar sum over the spin density: 13 s on 4 vCPUs (Intel Xeon).", "r²SCAN single point with force-theorem magnetic anisotropy, continued from the converged state, 2 runs (16 atoms, 128 k-points, spin-polarised): 76 s and 4.0 min (1,024-point k-mesh for the non-self-consistent bands) on 4 vCPUs (Intel Xeon).", "Together these used 25 vCPU-minutes."]}}